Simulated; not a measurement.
{"formula": "Yb(HF)(BF4)2F", "space_group": "P2_1/m", "property": "electric field gradients and quadrupole couplings", "method": {"name": "r²SCAN", "program": "dft", "known_error": "In our tests on 74 crystals, none a known magnet or with a U, 83 quadrupole couplings lay typically 10% from the measured ones, but small ones can be far off, and in four salts with nearly degenerate d orbitals Fe's Mössbauer splittings were mostly 1.6 to 3 times too large."}, "notes": ["The gradients are for atoms at rest. Vzz is the tensor's principal value of largest size. A coupling is the size of eQVzz/h, for the isotope's tabulated quadrupole moment Q (Stone, IAEA, INDC(NDS)-0833, 2021). A site's number counts its element's sites in the structure's order.", "Spin–orbit coupling is left out, which can move the gradients at and beside Yb. In our tests it moved some heavy elements' by next to nothing, and Bi's in Bi₂Se₃ by over half.", "The gradients are those of the magnetic state, whose order, uneven filling of the orbitals or slight distortion can give a site a gradient or an asymmetry that the structure's symmetry forbids. Where it makes a site's atoms differ, the largest is given. An NQR line leaves out the hyperfine field of that order, which would split it.", "Our tests had no ²H.", "The remaining notes are on the crystal's structure and ground state.", "r²SCAN binds trivalent Yb too weakly, by about 0.6 eV for each Yb atom beyond its usual error, and divalent YbCl₂ by 0.4, in our tests against measurement. It also puts Yb's filled 4f levels too high, which narrows the gap of a compound of divalent Yb or closes it.", "Beside the open 4f shell of trivalent Ce, Eu or Yb, the gap in r²SCAN usually opens at the 4f levels, and was 4 to 8 times too narrow in our tests on five oxides.", "With spin–orbit coupling a gap in r²SCAN is usually too narrow, so it needn't be nearer the real one than the gap without.", "r²SCAN can choose the wrong magnetic order, or give one to a crystal that really has none."], "caution": "Some of these results are doubtful; see the notes after them.", "values": {"sites": {"Yb": {"Vzz_1e21_V_per_m2": null}, "B1": {"Vzz_1e21_V_per_m2": -0.68, "asymmetry": 0.41, "Vzz_axis": "towards a neighbouring F", "isotope": "11B", "quadrupole_coupling_size_MHz": 0.668, "highest_NQR_line_MHz": 0.343}, "B2": {"Vzz_1e21_V_per_m2": 0.23, "asymmetry": 0.78, "Vzz_axis": "along b", "isotope": "11B", "quadrupole_coupling_size_MHz": 0.225, "highest_NQR_line_MHz": 0.123}, "H": {"Vzz_1e21_V_per_m2": 3.17, "asymmetry": 0.04, "isotope": "2H", "quadrupole_coupling_size_MHz": 0.219, "highest_NQR_line_MHz": 0.166}, "F1": {"Vzz_1e21_V_per_m2": 8.14, "asymmetry": 0.14}, "F2": {"Vzz_1e21_V_per_m2": 16.4, "asymmetry": 0.11}, "F3": {"Vzz_1e21_V_per_m2": 14.9, "asymmetry": 0.04}, "F4": {"Vzz_1e21_V_per_m2": 17.4, "asymmetry": 0.04}, "F5": {"Vzz_1e21_V_per_m2": 15.2, "asymmetry": 0.2}, "F6": {"Vzz_1e21_V_per_m2": 20.6, "asymmetry": 0.23}, "F7": {"Vzz_1e21_V_per_m2": 17.3, "asymmetry": 0.04}, "F8": {"Vzz_1e21_V_per_m2": 16.5, "asymmetry": 0.05}}}, "structure": {"cell": {"a": 6.902, "b": 5.579, "c": 8.572, "beta": 113.14}, "sites": [["Yb", "2e", 0.2263, 0.25, 0.1532], ["B", "2e", 0.4223, 0.25, 0.81], ["B", "2e", 0.742, 0.25, 0.5513], ["H", "2e", 0.9379, 0.25, 0.3493], ["F", "2a", 0, 0, 0], ["F", "2e", 0.2721, 0.25, 0.8829], ["F", "2e", 0.3331, 0.25, 0.6385], ["F", "2e", 0.5656, 0.25, 0.3993], ["F", "2e", 0.9238, 0.25, 0.5186], ["F", "2e", 0.9358, 0.25, 0.2364], ["F", "4f", 0.2579, 0.5461, 0.352], ["F", "4f", 0.4457, 0.5448, 0.1299]], "relaxed_in": "r²SCAN", "starting_structure": "a guess, made by putting other elements into another crystal's structure, and relaxing or resizing it with learned potentials"}, "ground_state": {"method": "r²SCAN", "program": "dft", "energy_above_hull_meV_per_atom": 0, "magnetic_order": "ferromagnetic", "kind_of_order_is_decided_in_this_method": false}, "notes_on_the_results": {"notes": ["In 10²¹ V/m², Vzz comes out as +11.0 (asymmetry 0.93) at Yb. That isn't given as a value, since the f shell may be partly filled, and this calculation can't be relied on for which of its orbitals are filled.", "By Löwdin's projections, B1's p orbital along the axis of Vzz holds 0.51 electrons, and the two across it 0.50 each on average; B2's p orbital along the axis of Vzz holds 0.51 electrons, and the two across it 0.51 each on average. These counts move charge from anions to cations, so they compare only between sites with like neighbours, and to about 0.03 electron. In our tests an imbalance of under 0.2 electron followed the gradient poorly.", "Where the asymmetry is near 1, Vzz's sign and axis say little.", "The remaining notes are on the crystal's structure and ground state.", "The magnetic order is undecided, since the lowest states are too close to rank with confidence.", "The gap depends on the order: in r²SCAN and on the same k-points, another state, with opposed spins and no net moment, has a gap that is 0.12 eV wider."]}, "run_times": {"this_property": ["r²SCAN single point with electric field gradients (28 atoms, 144 k-points, spin-polarised): 97 s on 16 vCPUs (Intel Xeon).", "r²SCAN single point (28 atoms, 144 k-points, spin-polarised): 2.8 min on 16 vCPUs (Intel Xeon).", "Together these used 71 vCPU-minutes."]}}